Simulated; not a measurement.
{"formula": "Rb2LiInF6", "space_group": "Fm-3m", "property": "electric field gradients and quadrupole couplings", "method": {"name": "r²SCAN", "program": "dft", "known_error": "In our tests on 74 crystals, 83 quadrupole couplings of various elements lay typically 10% from the measured ones, and within 25% four times in five, though small ones can be far off."}, "notes": ["The gradients are for atoms at rest. Vzz is the tensor's principal value of largest size.", "Spin–orbit coupling is left out, which can move the gradients at and beside In. In our tests it moved some heavy elements' by next to nothing, and Bi's in Bi₂Se₃ by over half.", "The remaining notes are on the crystal's structure and ground state.", "The gap of a halide in r²SCAN is typically 25 to 35% too narrow, by our tests."], "structure": {"cell": {"a": 8.382}, "sites": [["Rb", "8c", 0.25, 0.25, 0.25], ["Li", "4a", 0, 0, 0], ["In", "4b", 0.5, 0.5, 0.5], ["F", "24e", 0.2512, 0, 0]], "relaxed_in": "r²SCAN", "starting_structure": "a calculated one from the Materials Project"}, "values": {"sites": {"Rb": {"Vzz_1e21_V_per_m2": 0.0}, "Li": {"Vzz_1e21_V_per_m2": 0.0}, "In": {"Vzz_1e21_V_per_m2": 0.0}, "F": {"Vzz_1e21_V_per_m2": 8.12, "asymmetry": 0.0, "Vzz_axis": "along ⟨100⟩ (along its bonds to In and Li)"}}}, "ground_state": {"method": "r²SCAN", "program": "dft", "energy_above_hull_meV_per_atom": 0, "magnetic_order": "none"}, "notes_on_the_results": {"notes": ["Among the atoms of F, Vzz lies along 3 different directions.", "By Löwdin's projections, F's p orbital along the axis of Vzz holds 1.83 electrons, and the two across it 1.95 each on average. These counts move charge from anions to cations, so they compare only between sites with like neighbours, and to about 0.03 electron. In our tests an imbalance of under 0.2 electron followed the gradient poorly."]}, "run_times": {"this_property": ["r²SCAN single point with electric field gradients (10 atoms, 7×7×7 k-mesh): 5 s on 4 vCPUs (AMD EPYC).", "r²SCAN single point (10 atoms, 7×7×7 k-mesh): 6 s on 4 vCPUs (AMD EPYC).", "Together these used 44 vCPU-seconds."]}}